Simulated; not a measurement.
{"formula": "Mg7SiN6", "space_group": "Ibam", "property": "Raman spectrum", "method": {"name": "harmonic modes at Γ, from force constants, Born charges and Raman tensors by perturbation theory in r²SCAN, with Placzek's formula for a powder's areas at 532 nm and 300 K, off resonance", "program": "The DFT code, with our own scripts for the modes, their symmetries and their areas", "known_error": "In our tests on 40 insulators, half of 110 measured Raman lines were met within 1.4%, and nine in ten within 7%; the line of largest area was the one that is measured strongest in 8 of 10 crystals (whose spectra we took from memory), and no efficiency was set against a measured one."}, "notes": ["Strongest means of largest area. Widths aren't calculated, and a narrow line may stand taller.", "Only a few kinds of bond are examined in naming a mode's motion, so it may also stretch others.", "The remaining notes are on the crystal's structure and ground state.", "The gap in r²SCAN is typically 20 to 30% too narrow, by our tests."], "caution": "Some of these results are doubtful; see the notes after them.", "structure": {"cell": {"a": 5.448, "b": 10.198, "c": 11.398}, "sites": [["Mg", "4a", 0, 0, 0.25], ["Mg", "8j", 0.2174, 0.0427, 0], ["Mg", "16k", 0.1057, 0.2712, 0.1202], ["Si", "4b", 0.5, 0, 0.25], ["N", "8j", 0.1291, 0.8449, 0], ["N", "16k", 0.1938, 0.3945, 0.3279]], "relaxed_in": "r²SCAN", "starting_structure": "a calculated one from the Alexandria database"}, "values": {"lines_allowed_by_symmetry": 42, "strongest_line_cm-1": 380, "strongest_line_percent_of_area": 25, "strongest_line_efficiency_1e-9_per_cm_per_sr": 170, "total_efficiency_1e-9_per_cm_per_sr": 700, "lines": [{"frequency_cm-1": 130, "symmetry": "B2g", "area_percent_of_strongest": 22, "kinetic_energy_and_motion": "Mg 80%, N 17%"}, {"frequency_cm-1": 133, "symmetry": "B3g", "area_percent_of_strongest": 3, "kinetic_energy_and_motion": "Mg 73%, N 26%"}, {"frequency_cm-1": 171, "symmetry": "Ag", "area_percent_of_strongest": 13, "kinetic_energy_and_motion": "Mg 93%"}, {"frequency_cm-1": 199, "symmetry": "B1g", "area_percent_of_strongest": "<1", "kinetic_energy_and_motion": "Mg 92%"}, {"frequency_cm-1": 201, "symmetry": "B3g", "area_percent_of_strongest": 4, "kinetic_energy_and_motion": "Mg 51%, N 30%, Si 19%"}, {"frequency_cm-1": 205, "symmetry": "B2g", "area_percent_of_strongest": 6, "kinetic_energy_and_motion": "Mg 84%, N 15%"}, {"frequency_cm-1": 219, "symmetry": "B1g", "area_percent_of_strongest": 27, "kinetic_energy_and_motion": "Mg 69%, N 28%"}, {"frequency_cm-1": 238, "symmetry": "B2g", "area_percent_of_strongest": 9, "kinetic_energy_and_motion": "Mg 71%, N 26%"}, {"frequency_cm-1": 238, "symmetry": "Ag", "area_percent_of_strongest": 7, "kinetic_energy_and_motion": "Mg 81%, N 19%"}, {"frequency_cm-1": 246, "symmetry": "B3g", "area_percent_of_strongest": "<1", "kinetic_energy_and_motion": "Mg 73%, N 18%"}, {"frequency_cm-1": 263, "symmetry": "B1g", "area_percent_of_strongest": "<1", "kinetic_energy_and_motion": "Mg 54%, Si 24%, N 22%"}, {"frequency_cm-1": 267, "symmetry": "B2g", "area_percent_of_strongest": "<1", "kinetic_energy_and_motion": "Mg 77%, N 19%"}, {"frequency_cm-1": 317, "symmetry": "B1g", "area_percent_of_strongest": "<1", "kinetic_energy_and_motion": "Mg 59%, N 26%"}, {"frequency_cm-1": 326, "symmetry": "B3g", "area_percent_of_strongest": 11, "kinetic_energy_and_motion": "Mg 96%"}, {"frequency_cm-1": 329, "symmetry": "B2g", "area_percent_of_strongest": "<1", "kinetic_energy_and_motion": "Mg 63%, N 23%"}, {"frequency_cm-1": 344, "symmetry": "Ag", "area_percent_of_strongest": 42, "kinetic_energy_and_motion": "Mg 82%, N 18%"}, {"frequency_cm-1": 345, "symmetry": "B1g", "area_percent_of_strongest": 3, "kinetic_energy_and_motion": "Mg 88%"}, {"frequency_cm-1": 362, "symmetry": "B2g", "area_percent_of_strongest": 2, "kinetic_energy_and_motion": "Mg 70%, N 20%"}, {"frequency_cm-1": 380, "symmetry": "B1g", "area_percent_of_strongest": "<1", "kinetic_energy_and_motion": "Mg 65%, N 32%"}, {"frequency_cm-1": 380, "symmetry": "Ag", "area_percent_of_strongest": 100, "kinetic_energy_and_motion": "Mg 87%"}, {"frequency_cm-1": 393, "symmetry": "B3g", "area_percent_of_strongest": 2, "kinetic_energy_and_motion": "N 51%, Mg 42%; stretches Mg–N"}, {"frequency_cm-1": 401, "symmetry": "B3g", "area_percent_of_strongest": 1, "kinetic_energy_and_motion": "N 67%, Mg 32%; stretches Mg–N"}, {"frequency_cm-1": 418, "symmetry": "Ag", "area_percent_of_strongest": 3, "kinetic_energy_and_motion": "Mg 78%, N 22%"}, {"frequency_cm-1": 429, "symmetry": "B2g", "area_percent_of_strongest": 2, "kinetic_energy_and_motion": "N 67%, Mg 26%; stretches Mg–N"}, {"frequency_cm-1": 430, "symmetry": "B3g", "area_percent_of_strongest": 6, "kinetic_energy_and_motion": "Mg 83%"}, {"frequency_cm-1": 447, "symmetry": "B1g", "area_percent_of_strongest": 5, "kinetic_energy_and_motion": "N 67%, Mg 27%; stretches Mg–N"}, {"frequency_cm-1": 462, "symmetry": "B2g", "area_percent_of_strongest": 4, "kinetic_energy_and_motion": "N 68%, Si 18%; stretches Mg–N"}, {"frequency_cm-1": 468, "symmetry": "B3g", "area_percent_of_strongest": 1, "kinetic_energy_and_motion": "N 64%, Mg 33%; stretches Mg–N"}, {"frequency_cm-1": 474, "symmetry": "Ag", "area_percent_of_strongest": 19, "kinetic_energy_and_motion": "N 81%, Mg 19%; stretches Mg–N"}, {"frequency_cm-1": 477, "symmetry": "B1g", "area_percent_of_strongest": 1, "kinetic_energy_and_motion": "Mg 60%, N 38%; stretches Mg–N"}, {"frequency_cm-1": 496, "symmetry": "Ag", "area_percent_of_strongest": 33, "kinetic_energy_and_motion": "N 60%, Mg 40%"}, {"frequency_cm-1": 521, "symmetry": "B1g", "area_percent_of_strongest": "<1", "kinetic_energy_and_motion": "N 46%, Mg 45%; stretches Mg–N"}, {"frequency_cm-1": 523, "symmetry": "Ag", "area_percent_of_strongest": 24, "kinetic_energy_and_motion": "N 83%, Mg 17%; stretches Mg–N"}, {"frequency_cm-1": 552, "symmetry": "B1g", "area_percent_of_strongest": "<1", "kinetic_energy_and_motion": "N 71%, Mg 23%; stretches Mg–N"}, {"frequency_cm-1": 585, "symmetry": "Ag", "area_percent_of_strongest": "<1", "kinetic_energy_and_motion": "N 99%; bends SiN₄ groups"}, {"frequency_cm-1": 602, "symmetry": "B1g", "area_percent_of_strongest": 4, "kinetic_energy_and_motion": "N 77%, Mg 19%; stretches Mg–N"}, {"frequency_cm-1": 617, "symmetry": "B3g", "area_percent_of_strongest": 1, "kinetic_energy_and_motion": "N 58%, Si 26%, Mg 16%; bends SiN₄ groups"}, {"frequency_cm-1": 630, "symmetry": "B2g", "area_percent_of_strongest": 6, "kinetic_energy_and_motion": "N 78%; bends SiN₄ groups"}, {"frequency_cm-1": 813, "symmetry": "B1g", "area_percent_of_strongest": 10, "kinetic_energy_and_motion": "N 74%, Si 25%; stretches Si–N antisymmetrically"}, {"frequency_cm-1": 839, "symmetry": "B3g", "area_percent_of_strongest": 2, "kinetic_energy_and_motion": "N 69%, Si 30%; stretches Si–N antisymmetrically"}, {"frequency_cm-1": 851, "symmetry": "Ag", "area_percent_of_strongest": 23, "kinetic_energy_and_motion": "N 99%; stretches Si–N symmetrically"}, {"frequency_cm-1": 864, "symmetry": "B2g", "area_percent_of_strongest": 5, "kinetic_energy_and_motion": "N 67%, Si 31%; stretches Si–N antisymmetrically"}], "optical_modes_by_where_symmetry_allows_them": {"Raman": "10Ag + 12B1g + 10B2g + 10B3g", "infrared": "9B1u + 11B2u + 11B3u", "neither Raman nor infrared": "8Au"}, "mean_electronic_permittivity": 4.84}, "ground_state": {"method": "r²SCAN", "program": "dft", "energy_above_hull_meV_per_atom": 83, "magnetic_order": "none"}, "notes_on_the_results": {"notes": ["In the vibration at 380 cm⁻¹, with the largest move of an atom taken as 0.1 Å, the first-order changes of length include −0.06 to +0.13 Å for Mg–N (2.07 to 2.22 Å long, and changing most at 2.21).", "For the three strongest lines, the sites with at least 15% of the kinetic energy are: Mg2 (48%) and Mg3 (39%) in the Ag line at 380 cm⁻¹; Mg3 (72%) in the Ag line at 344 cm⁻¹; N2 (46%) and Mg3 (30%) in the Ag line at 496 cm⁻¹. An element's sites are numbered in the structure's order.", "With a least direct gap of only 2.40 eV in r²SCAN, the Raman strengths are rough, and in our test a gap of 1.2 eV gave ZnO the wrong strongest line. They grow fast as a gap narrows, so any error in the gap shows in them, and a laser of 2.33 eV that is near the real gap, or above it, gives other strengths, by resonance.", "A separate calculation of its harmonic spectrum, by frozen waves, found no imaginary mode at its own wavevectors."]}, "run_times": {"this_property": ["r²SCAN DFPT Γ-point phonons, permittivity and Born charges with their ground state (28 atoms, 45 k-points, further k-points of its own for the field's response): 60 s on 16 vCPUs (AMD EPYC).", "r²SCAN DFPT Raman tensors and χ⁽²⁾ with their ground state (28 atoms, 45 k-points, 6×6×6 k-mesh for the density and further k-points of its own for the field's response): 6.7 min on 16 vCPUs (Intel Xeon).", "Together these used 2.1 vCPU-hours."]}}